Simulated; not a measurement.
{"formula": "Pu2ON", "space_group": "R-3m", "property": "relaxed structure and formation energy", "method": {"name": "r²SCAN", "program": "dft", "known_error": "On compounds of Pa to Cm in our tests, with or without rVV10, it missed over 50 measured formation enthalpies by 0.07 to 0.08 eV per atom and 147 volumes by 2.2% on average."}, "notes": ["A learned potential took the relaxation's first steps, and DFT finished it. No distortion of lower symmetry was looked for, except any that an order of spins or orbitals brings, so the crystal may be unstable against one.", "The values with spin–orbit coupling rest on a further run, with no atom moved and the spins started along c. All the others leave it out. With Pa to Cm we haven't tested the coupling's effect on the formation energy against measurement, and it can differ much between functionals and between programs.", "The hull is built from a list of measured and predicted phases of these elements, in the same method. Most of those were relaxed by a learned potential and then loosely by DFT, which in a few left the potential's cell as it was.", "In our tests the cohesive energies of Th to Cm missed by up to 1 eV per atom.", "The density takes Pu's mass number as 244.", "The states at the Fermi level are averaged over about 0.1 eV.", "The formation energy is relative to distorted δ-Pu (not its usual form, antiferromagnetic in r²SCAN, unlike the real metal), O₂ molecules and N₂ molecules.", "Our list of phases has no other structure of this formula, so none was compared.", "A partly filled 5f shell has several states in r²SCAN, and a calculation can end in one that is up to 0.1 eV per atom above the lowest, with another gap and another ranking of the magnetic orders. In our tests, r²SCAN's volumes for metals with moments on plutonium ran from 6% too small to 10% too large.", "The moments on plutonium are the spins alone, without the orbital moment, which opposes the spin and is usually as large or larger. The real moments on plutonium, and their order, may be quite different, and in many such metals they vanish. With five 5f electrons plutonium's real moment is about 1 μB at most, and with six it is zero, so a larger spin here doesn't mean a larger real moment.", "Plutonium has no stable isotope, so this crystal is radioactive.", "DFT can miss strong correlation in the 5f bands of plutonium, so the real states at the Fermi level may be quite different.", "r²SCAN can give a metal moments that are too large, or that the real one lacks, and can choose the wrong order."], "caution": "Some of these results are doubtful; see the notes after them.", "values": {"formation_energy_eV_per_atom": -2.275, "energy_above_hull_meV_per_atom": 0, "cohesive_energy_eV_per_atom": 5.8, "band_gap_eV": 0.0, "states_at_fermi_level_per_eV_per_atom": 0.6, "unenhanced_sommerfeld_coefficient_mJ_per_K2_per_mol_of_atoms": 1.43, "density_g_per_cm3": 14.11, "volume_Å3_per_atom": 15.24, "magnetic_order": "antiferromagnetic", "kind_of_order_is_decided_in_this_method": true, "net_moment_μB_per_formula_unit": 0.0, "formation_energy_with_spin_orbit_eV_per_atom": -2.263, "band_gap_with_spin_orbit_eV": 0.0, "states_at_fermi_level_with_spin_orbit_per_eV_per_atom": 0.83, "dimensions_of_bonding": 3, "is_polar": false, "nearest_neighbours_Å": {"Pu–N": 2.47, "Pu–O": 2.49}, "neighbours": {"Pu": "3 N at 2.47 Å and 3 O at 2.49 Å [PuN₃O₃ octahedron]", "O": "6 Pu at 2.49 Å", "N": "6 Pu at 2.47 Å"}, "shortest_distances_of_other_pairs_Å": {"Pu–Pu": 3.48}, "lowest_mixture_of_other_formulas": [{"formula": "Pu4ON3", "space_group": "Cmmm", "share_of_atoms": 0.667, "formation_energy_eV_per_atom": -1.931, "structure_is_from": "Alexandria"}, {"formula": "PuO", "space_group": "R-3m", "share_of_atoms": 0.333, "formation_energy_eV_per_atom": -2.91, "structure_is_from": "the Materials Project"}], "energy_above_that_mixture_meV_per_atom": -17}, "structure": {"cell": {"a": 3.481, "c": 17.433}, "sites": [["Pu", "6c", 0, 0, 0.2486], ["O", "3a", 0, 0, 0], ["N", "3b", 0, 0, 0.5]], "relaxed_in": "r²SCAN", "before_relaxation": {"source": "a calculated one from the Alexandria database", "space_group": "R-3m", "cell": {"a": 3.499, "c": 17.182}, "sites": [["Pu", "6c", 0, 0, 0.2483], ["O", "3a", 0, 0, 0], ["N", "3b", 0, 0, 0.5]]}}, "notes_on_the_results": {"notes": ["Through its 3 O and 3 N, Pu shares edges with 12 Pu, and corners with 6 Pu (Pu–N/O–Pu 180°).", "The relaxed crystal is itself among the listed phases, one from Alexandria.", "Spin–orbit coupling's change in the states at the Fermi level is so large that it may come from a sharp peak in the density of states, and is then unreliable."]}, "run_times": {"relaxation_and_ground_state": ["The learned potential PET-OMat, first guess at the structure, which DFT may not use (4 atoms): 10 s on 4 vCPUs (Intel Xeon).", "r²SCAN single point, 10 runs (spin-polarised): from 16 s (4 atoms, 256 k-points, light settings) to 59 s (4 atoms, 864 k-points, light settings) on 4 vCPUs (Intel Xeon), summing to 6.2 min.", "r²SCAN single point, 5 runs (8 atoms, spin-polarised): from 14 s (432 k-points, light settings) to 95 s (2,000 k-points) on 16 vCPUs, summing to 5.0 min.", "r²SCAN relaxation, 6 runs (spin-polarised): from 28 s (8 atoms, 432 k-points, 5 steps) to 5.2 min (8 atoms, 324 k-points, 9 steps) on 16 vCPUs, summing to 13 min.", "r²SCAN single point with band energies (8 atoms, 2,000 k-points, bands at 208 k-points, spin-polarised): 86 s on 16 vCPUs (Intel Xeon).", "r²SCAN single point with density of states (8 atoms, 169 k-points, 1,352-point k-mesh for the density of states, spin-polarised): 24 s on 16 vCPUs (Intel Xeon).", "r²SCAN+SOC single point with density of states (8 atoms, 169 k-points, 1,352-point k-mesh for the density of states): 2.6 min on 16 vCPUs (Intel Xeon).", "Together these used 6.3 vCPU-hours."]}}